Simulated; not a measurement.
{"formula": "MnCu15Au4", "space_group": "P4/mmm", "property": "orbital make-up of the electronic states", "method": {"name": "r²SCAN, with Löwdin's projections of the states", "program": "our DFT code", "known_error": "In our tests on 61 crystals, our DFT code and VASP agreed within 0.05 eV on a centre and 1 point on a share nine times in ten, but another choice of orbitals often changes a share by 10 to 60% of itself, and typically moves a centre by 0.1 eV, or by 0.3 for an early metal's d and 0.7 for a metal's p."}, "notes": ["Our DFT code projects the states on free atoms' orbitals, made orthogonal by Löwdin's method, and our own script averages over energy, so counts and shares are approximate.", "A shell's centre is the mean energy of the middle 80% of its filled states, over all its element's atoms, and its marks are the means around their 10% and 90% points. Its count includes its share of the bonds, so a formally empty shell has one too.", "Energies are from the Fermi level, and states are counted down to −12 eV. A shell may have gaps between its marks, so its centre is a mean and needn't be a level. Weight in a distant band can pull a mark far out, and the centre too.", "Densities of states are of both spins, and are converged to about 5%, except beside narrow peaks and in dips. Those at the Fermi level are averaged over about 0.1 eV, so beside a steep edge they take in its tail.", "These states are calculated without spin–orbit coupling, which would split Au 5d.", "The remaining notes are on the crystal's structure and ground state.", "r²SCAN can give a metal moments that are too large, or that the real one lacks, and can choose the wrong order."], "caution": "Some of these results are doubtful; see the notes after them.", "values": {"filled_shells": {"Mn 3d": {"electrons_per_atom": 5.6, "centre_eV": -3.35, "lower_mark_eV": -5.0, "upper_mark_eV": -1.5}, "Cu 3d": {"electrons_per_atom": 9.8, "centre_eV": -2.85, "lower_mark_eV": -4.5, "upper_mark_eV": -1.8}, "Au 5d": {"electrons_per_atom": 9.7, "centre_eV": -5.28, "lower_mark_eV": -6.5, "upper_mark_eV": -2.4}}, "states_at_the_fermi_level_per_eV_per_atom": 0.3, "mean_states_per_eV_per_atom_in_ranges_from_the_fermi_level": {"−1.5 to 0 eV": 0.33, "−0.3 to 0 eV": 0.26, "0 to 0.3 eV": 0.28, "0 to 1.5 eV": 0.31}, "shares_at_the_fermi_level_percent": {"Cu 3d": 25, "Mn 3d": 7, "Au 5d": 5, "the rest": 63}, "states_at_the_fermi_level_per_eV_per_atom_of_its_element": {"Mn 3d": 0.45, "Cu 3d": 0.099, "Au 5d": 0.074}}, "structure": {"cell": {"a": 3.716, "c": 18.654}, "sites": [["Mn", "1a", 0, 0, 0], ["Cu", "1c", 0.5, 0.5, 0], ["Cu", "2e", 0, 0.5, 0.5], ["Cu", "2h", 0.5, 0.5, 0.1972], ["Cu", "2h", 0.5, 0.5, 0.399], ["Cu", "4i", 0, 0.5, 0.096], ["Cu", "4i", 0, 0.5, 0.2984], ["Au", "2g", 0, 0, 0.1978], ["Au", "2g", 0, 0, 0.3993]], "relaxed_in": "r²SCAN", "starting_structure": "a calculated one from the Alexandria database"}, "ground_state": {"method": "r²SCAN", "program": "our DFT code", "energy_above_hull_meV_per_atom": 25, "magnetic_order": "antiferromagnetic"}, "notes_on_the_results": {"notes": ["Within 1.5 eV of the Fermi level the density of states, per eV and atom and averaged over about 0.1 eV, is highest (0.62) at the lower end of that range. Within 1.5 eV of the Fermi level it is lowest (0.26) at −0.15 eV.", "The rest of the states lies in shells that aren't named, such as most elements' outer s, or in no orbital, as between the atoms. At the Fermi level it is so large that the named shells are a poor description. Most metals' empty p shells aren't projected on, so their neighbours' counts and shares take in part of that weight."]}, "run_times": {"this_property": ["Our DFT code, r²SCAN single point with density of states (40 atoms, 300 k-points, 972-point k-mesh for the density of states, spin-polarised): 8.0 min on 16 vCPUs (Intel Xeon)."]}}